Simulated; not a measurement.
{"formula": "Al(NO3)3·6H2O", "space_group": "C2/c", "property": "band gap", "method": {"name": "HSE06, without phonons or spin–orbit coupling, but for the values that name the coupling", "program": "dft", "known_error": "In our tests on crystals of molecules or rare-gas atoms, HSE06's gap was 2 to 4.6 eV narrower than our G₀W₀'s and 3.8 narrower than one measured band gap, though 0.3 above one edge of absorption."}, "notes": ["The nitrate ion also absorbs light near 4.1 eV, by an excitation within the ion, which a band gap leaves out (in water at 303 nm: Holliman et al., 2017, Sci. Rep. 7, 11105)."], "caution": "The crystal's structure or ground state is in some doubt; see the notes after the results.", "structure": {"cell": {"a": 10.779, "b": 12.049, "c": 8.557, "beta": 93.15}, "sites": [["N", "4e", 0, 0.0433, 0.25], ["N", "8f", 0.153, 0.3939, 0.5215], ["H", "8f", 0.0305, 0.3103, 0.9196], ["H", "8f", 0.1202, 0.3675, 0.7944], ["H", "8f", 0.1057, 0.0979, 0.8938], ["H", "8f", 0.1281, 0.2162, 0.2445], ["H", "8f", 0.1903, 0.336, 0.2605], ["H", "8f", 0.2087, 0.0436, 1.0137], ["Al", "4c", 0.25, 0.25, 0], ["O", "4e", 0, 0.9376, 0.25], ["O", "8f", 0.1053, 0.2996, 0.5071], ["O", "8f", 0.0824, 0.0933, 0.329], ["O", "8f", 0.1164, 0.316, 0.884], ["O", "8f", 0.1368, 0.4519, 0.6397], ["O", "8f", 0.1664, 0.1139, 0.9824], ["O", "8f", 0.1673, 0.2761, 0.1861], ["O", "8f", 0.2177, 0.4306, 0.4149]], "relaxed_in": "r²SCAN+rVV10", "starting_structure": "a measured one from the Crystallography Open Database"}, "values": {"band_gap_eV": 5.7, "gap_type": "direct", "valence_top_at": "Γ", "conduction_bottom_at": "Γ", "least_direct_gap_eV": 5.7, "band_gap_with_spin_orbit_eV": 5.7}, "ground_state": {"method": "r²SCAN+rVV10", "program": "dft", "energy_above_hull_meV_per_atom": 0, "band_gap_eV": 4.18, "magnetic_order": "none"}, "notes_on_the_results": {"notes": ["Spin–orbit coupling doesn't change the gap in r²SCAN on this structure, and so is taken not to change HSE06's.", "The remaining notes are on the crystal's structure and ground state.", "Its volume ends 7% smaller and its cell's a ends 7% shorter than in the measured structure from which it began. The calculation leaves out thermal and zero-point expansion."]}, "run_times": {"this_property": ["HSE06 single point with band energies (62 atoms, 12 k-points, bands at 3 k-points): 22 s on 16 vCPUs (AMD EPYC).", "r²SCAN single point, 2 runs (62 atoms): 11 s (24 k-points) and 44 s (84 k-points) on 16 vCPUs (Intel Xeon).", "r²SCAN single point with band energies, 2 runs (62 atoms, 24 k-points): 5 s (bands at 5 k-points) and 32 s (bands at 52 k-points) on 16 vCPUs.", "r²SCAN+SOC single point with band energies (62 atoms, 24 k-points, with a search for the band edges over many further k-points): 19 s on 16 vCPUs (AMD EPYC).", "Together these used 35 vCPU-minutes.", "Of these, the runs added for a study of the band edges with spin–orbit coupling (methods run: r²SCAN, r²SCAN+SOC) used 30 vCPU-minutes.", "A calculation may also rest on runs that weren't added for it."]}}